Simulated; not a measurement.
{"formula": "YCoZn2", "space_group": "Cmcm", "property": "Bader charges", "method": {"name": "r²SCAN, with Bader's analysis of the density", "program": "our DFT code", "known_error": "In our tests on over 100 crystals, our DFT code's and VASP's mean charges of an element differed by 0.01 e in the median, and by about 0.3 e at most, in perchlorates, where our DFT code's match a calculation with all the electrons."}, "notes": ["A Bader charge is not an oxidation state: in a salt it's usually smaller, and in an alloy it also counts how the atoms share the space.", "Our own script averages the atoms' charges, and gives any maximum of the density on a bond between two like atoms of a non-metal or metalloid to those atoms.", "Electrons between the atoms, as in an electride, count as an atom's unless the density has a maximum there.", "The remaining notes are on the crystal's structure and ground state.", "r²SCAN puts the magnetic metals Cr, Fe and Co too low in energy beside many of their compounds, so one that has been made can seem unstable, most of all where that element is among its competing phases.", "r²SCAN can give a metal moments that are too large, or that the real one lacks, and can choose the wrong order."], "values": {"mean_charges_e": {"Y": 1.6, "Co": -0.74, "Zn": -0.43}, "mean_basin_volumes_Å3": {"Y": 15.9, "Co": 16.4, "Zn": 18.1}}, "structure": {"cell": {"a": 3.803, "b": 9.677, "c": 7.44}, "sites": [["Y", "4c", 0, 0.0608, 0.25], ["Co", "4c", 0, 0.7805, 0.25], ["Zn", "8f", 0, 0.3447, 0.0517]], "relaxed_in": "r²SCAN", "starting_structure": "a calculated one from the Alexandria database"}, "ground_state": {"method": "r²SCAN", "program": "our DFT code", "energy_above_hull_meV_per_atom": 118, "magnetic_order": "antiferromagnetic"}, "run_times": {"this_property": ["Our DFT code, r²SCAN single point with Bader charges (16 atoms, 320 k-points, spin-polarised): 46 s on 16 vCPUs (AMD EPYC)."]}}